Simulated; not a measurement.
{"formula": "PrNi5", "space_group": "Cmmm", "property": "relaxed structure and ground state", "method": {"name": "r²SCAN0", "program": "our DFT code", "in_general": "The crystal is relaxed with density functional theory in our DFT code, a plane-wave PAW code, using r²SCAN0, a hybrid of r²SCAN with a quarter of exact exchange, with spin. DFT starts from a learned potential's guess (PET-MAD or PET-OMat) where that lies near the starting structure, and from the starting structure too where the guess goes far. A few collinear magnetic orders are tried wherever a moment survives, and the relaxation keeps the starting symmetry unless such an order lowers it. All this is at 0 K, for perfectly ordered crystals, without zero-point energy, spin–orbit coupling, a Hubbard U or long-range dispersion forces. Here r²SCAN relaxes each crystal first and searches its magnetic orders. r²SCAN0 then relaxes it again on a coarser k-mesh, and its energy is corrected to the usual mesh by the change that r²SCAN shows between the two. In HSE06, where we tested it, that leaves an error of about 2 meV per atom in an insulator, and up to 20 in a metal. Where both functionals give a crystal no moments and a gap of over 0.15 eV, and r²SCAN shows that the coarser mesh displaces its structure, that is corrected in the same way.", "caveats": ["Elemental Ni's magnetic order and energy are in doubt, since its d orbitals have several states. In our tests in HSE06, a ferromagnet of lower symmetry lay 0.05 eV per atom below the cubic one that was compared.", "In a magnetic alloy or element, r²SCAN0 has several states of the d orbitals, and one of lower symmetry may lie below this one. In our tests in HSE06 one did in four of eight such metals, by 0.04 to 0.21 eV per atom. Opposed spins can themselves lower the symmetry and reach such a state, so the difference between the two orders may be off by as much.", "Holding 4f in the core can leave false steps in formation energy against La and Lu, which keep it in the valence. We haven't measured them in r²SCAN0. A frozen 4f shell overstates the lanthanides' contraction. In our r²SCAN tests against measured cells, insulators' volumes were typically 2% too large with Pr or Nd and 1 to 2% too small with Dy to Tm, against 0.5% too large with Y, La or Lu.", "Our PAW files hold the 4f electrons of Pr in the core, as those of a trivalent ion, so its 4f moments and levels are left out unless a method treats that shell by name."]}, "notes": ["Pr is calculated as trivalent, with its 4f electrons held in the core, so their moment and levels are left out. Its PAW file is pslibrary's, regenerated by Quantum ESPRESSO 7.5's atomic code with an added f projector that was set by agreement with VASP.", "Holding 4f in the core can leave false steps in formation energy against La and Lu, which keep it in the valence. We haven't measured them in r²SCAN0. A frozen 4f shell overstates the lanthanides' contraction. In our r²SCAN tests against measured cells, insulators' volumes were typically 2% too large with Pr or Nd and 1 to 2% too small with Dy to Tm, against 0.5% too large with Y, La or Lu.", "In a magnetic alloy or element, r²SCAN0 has several states of the d orbitals, and one of lower symmetry may lie below this one. In our tests in HSE06 one did in four of eight such metals, by 0.04 to 0.21 eV per atom. Opposed spins can themselves lower the symmetry and reach such a state, so the difference between the two orders may be off by as much.", "r²SCAN0 began from r²SCAN's result, and ran on a coarser k-mesh. Its energy is corrected to the usual mesh by the change that r²SCAN shows between the two, which in a metal leaves it uncertain by 5 to 20 meV per atom.", "Elemental Ni's magnetic order and energy are in doubt, since its d orbitals have several states. In our tests in HSE06, a ferromagnet of lower symmetry lay 0.05 eV per atom below the cubic one that was compared."], "structure": {"cell": {"a": 4.825, "b": 9.135, "c": 3.989}, "sites": [["Pr", "2a", 0, 0, 0], ["Ni", "2c", 0.5, 0, 0.5], ["Ni", "4f", 0.25, 0.25, 0.5], ["Ni", "4i", 0, 0.3214, 0]], "relaxed_in": "r²SCAN0", "starting_structure": "a measured one from the Crystallography Open Database", "before_relaxation": {"space_group": "P6/mmm", "cell": {"a": 4.971, "c": 3.972}, "sites": [["Pr", "1a", 0, 0, 0], ["Ni", "2c", "1/3", "2/3", 0], ["Ni", "3g", 0.5, 0, 0.5]]}}, "values": {"volume_Å3_per_atom": 14.65, "density_g_per_cm3": 8.21, "formation_energy_eV_per_atom": -0.213, "band_gap_eV": 0.0, "magnetic_order_without_4f_moments": "antiferromagnetic", "net_spin_moment_without_4f_moments_μB_per_formula_unit": 0.0, "largest_atomic_spin_moment_without_4f_moments_μB": 1.19}, "measured": ["Measured at an unlisted temperature, in space group P6/mmm: a = 4.971 Å and c = 3.972 Å (Chuang et al., Journal of the Less-Common Metals 97, 245, 1984; COD 1537726). The relaxed volume is 3.4% larger. The relaxed crystal is less symmetric than the measured one: its cell's shape differs by strains of up to 4.8%, and its atoms are displaced by up to 0.10 Å."], "notes_on_the_results": {"notes": ["Relaxed PrNi₅: space group Cmmm, 6 atoms in the primitive cell, 14.65 Å³ per atom, 8.21 g/cm³", "The crystal began in space group P6/mmm with 6 atoms in the primitive cell, and lost some of that symmetry.", "Neighbours: Pr has 18 Ni at 2.91 to 3.26 Å. Ni1 has 8 Ni at 2.58 Å and 4 Pr at 3.13 Å [distorted icosahedron]. Ni2 has 8 Ni (2 at 2.41, 4 at 2.42 and 2 at 2.58 Å) and 4 Pr at 3.26 Å [icosahedron]. Ni3 has 8 Ni (4 at 2.42, 2 at 2.58 and 2 at 2.74 Å) and 3 Pr (2 at 2.91 and 1 at 2.94 Å). The shortest Pr–Pr distance is 3.99 Å.", "Formation energy: −0.213 eV per atom, from double hcp Pr (space group P6_3/mmc) and fcc Ni (space group Fm-3m, antiferromagnetic in the lowest state that our search found in r²SCAN0, unlike the real metal).", "Magnetism: antiferromagnetic, with no net moment. Spins are parallel out to 2.74 Å, and opposed in all of the Ni3–Ni3 pairs at 3.26 Å and in none of the Ni2–Ni2 pairs at 3.99 Å. The moments within atomic spheres, whose radii are about 0.4 of each atom's shortest bond and so grow with it, are Ni3 ±0.77, Ni1 −0.04, Ni2 ±1.19 μB. Pr's 4f moment is left out, since its 4f electrons are held in the core. r²SCAN searched the magnetic orders from 11 collinear starts, and its best with opposed spins was then relaxed in r²SCAN0, as were parallel spins. In r²SCAN0 it lies 101 meV per magnetic atom below them, give or take 40 on these k-meshes. In r²SCAN itself, the best order with opposed spins lies 25 meV per Ni above parallel spins.", "r²SCAN had relaxed the crystal to 13.86 Å³ per atom.", "Band gap (r²SCAN0): none, so it is a metal."]}, "run_times": {"this_calculation": ["The learned potential PET-OMat, first guess at the structure, which DFT may not use (6 atoms): 7 s on 4 vCPUs (Intel Xeon).", "Our DFT code, r²SCAN single point, 10 runs (6 atoms): from 5 s (252 k-points, spin-polarised) to 24 s (1,300 k-points, spin-polarised) on 4 vCPUs, summing to 1.9 min.", "Our DFT code, r²SCAN relaxation, 2 runs (6 atoms, spin-polarised, 4 steps): 6 s (640 k-points) and 9 s (1,300 k-points) on 16 vCPUs (Intel Xeon).", "Our DFT code, r²SCAN single point, 10 runs (spin-polarised): from 18 s (6 atoms, 441 k-points, light settings) to 1.8 min (12 atoms, 216 k-points, light settings) on 4 vCPUs (AMD EPYC), summing to 7.0 min.", "Our DFT code, r²SCAN single point, 5 runs (12 atoms, spin-polarised): from 17 s (504 k-points) to 2.5 min (240 k-points, light settings) on 16 vCPUs, summing to 5.2 min.", "Our DFT code, r²SCAN relaxation (12 atoms, 504 k-points, spin-polarised, 5 steps): 69 s on 16 vCPUs (AMD EPYC).", "Our DFT code, r²SCAN0 single point, 2 runs (6 atoms, 252 k-points, spin-polarised): 4.0 to 11 min each on 16 vCPUs.", "Our DFT code, r²SCAN0 single point, 2 runs (12 atoms, 126 k-points, spin-polarised): 27 to 87 min each on 32 vCPUs (Intel Xeon).", "Our DFT code, r²SCAN0 relaxation (12 atoms, 126 k-points, spin-polarised, 9 steps): 1.7 h on 32 vCPUs (Intel Xeon).", "Our DFT code, r²SCAN0 relaxation, 2 runs (spin-polarised): 25 min (12 atoms, 64 k-points, 6 steps) and 25 min (6 atoms, 252 k-points, 7 steps) on 16 vCPUs.", "Together these used 136 vCPU-hours."]}}